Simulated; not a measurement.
{"formula": "Sc7Sn3C2", "space_group": "Cmmm", "property": "optical response and colour of a metal", "method": {"name": "r²SCAN", "program": "dft", "known_error": "In our tests on 21 metals, its reflectance near 633 nm missed the measured one by 4 percentage points in the median, but by 19 to 28 in copper, TiN and AuAl₂, and in an earlier test by 38 in VN."}, "notes": ["The spectrum is that of independent particles, without local fields or spin–orbit coupling. The free electrons' damping isn't calculated, but taken as 0.1 eV. The transitions between bands are smeared by 0.1 eV, and their lifetimes, which would smooth peaks and dips, are left out.", "A reflectance is a flat surface's at normal incidence, and the colour is that of its mirror reflection in daylight. They and ε are means over polarisations. The film is free-standing and has that mean ε, and the sunlight is AM1.5G. The sphere is far smaller than the wavelength, and a value for a range is a mean over photon energy.", "The lowest plasmon is taken as the first energy at which ε₁ rises through zero with an ε₂ under 2, or under 5 if that zero is sharp. The strongest peak of energy loss can lie far higher. Over 8 eV ε₁ often grazes zero, so the plasmon can be many eV wide, and another zero could have counted. Its energy hasn't been tested against measurement."], "structure": {"cell": {"a": 4.518, "b": 23.07, "c": 4.456}, "sites": [["Sc", "2a", 0, 0, 0], ["Sc", "4i", 0, 0.1977, 0], ["Sc", "4i", 0, 0.4005, 0], ["Sc", "4j", 0, 0.0969, 0.5], ["Sn", "2c", 0.5, 0, 0.5], ["Sn", "4j", 0, 0.3091, 0.5], ["C", "4i", 0, 0.0986, 0]], "relaxed_in": "r²SCAN", "starting_structure": "a calculated one from the Alexandria database"}, "values": {"unscreened_plasma_energy_of_free_electrons_eV": 2.21, "polarisation_of_plasmon_and_onset": "none, as they are those of the mean ε", "lowest_plasmon_eV": 14.57, "interband_onset_eV": null, "reflectance_percent": {"450 nm": 45, "550 nm": 47, "633 nm": 47, "650 nm": 48}, "permittivity_at_633_nm": {"ε1": 8.3, "ε2": 18}, "interband_ε2": {"0.5 eV": 21, "0.75 eV": 12, "1 eV": 13, "1.25 eV": 16, "1.5 eV": 19, "2 eV": 18, "3 eV": 15, "5 eV": 9.5}, "colour_CIELAB": {"L*": 74, "a*": -1, "b*": 1, "C*": 1}, "sunlight_absorbed_by_an_opaque_piece_percent": 53, "daylight_through_a_10_nm_film_percent": 25, "width_of_hyperbolic_range_eV": 0.0, "absorption_of_a_small_sphere_in_water_um2_per_um3": {"400 to 700 nm": 12, "700 to 1350 nm": 4.0}, "mean_interband_ε2_from_800_to_2500_nm": 15}, "ground_state": {"method": "r²SCAN", "program": "dft", "energy_above_hull_meV_per_atom": 41, "magnetic_order": "none"}, "notes_on_the_results": {"notes": ["The free electrons' plasma energy is 2.21 eV (2.2 along a, 2.2 along b and 2.3 along c). The mean ε₁ first rises through zero at 0.58 eV, but with an ε₂ of 20 that is too damped to count as a plasmon. The lowest zero that is sharp, or has little loss, is the plasmon at 14.57 eV.", "Up to 8 eV, the mean ε₂ of the transitions between bands has a local peak of 20 at 1.6 eV. It is already over 1 at 0.3 eV, the lowest energy that is looked at, so no onset is given. A clear window, in which it stays under 1 just above the plasmon, is looked for only where the plasmon lies under 5 eV.", "At 633 nm, depending on the polarisation, it reflects 49% along a, 44% along b and 48% along c, a contrast of 5 points.", "The absorption of a small sphere of it in water has no strong, clear peak between 0.5 and 5 eV, but rises to 56 μm² per μm³ by 5 eV. The sphere's plasmon needs ε₁ near −3.5 and a small ε₂.", "From 4.07 eV to 4.29 eV, ε₁ is negative for one polarisation and positive for another, and that is the widest of several such stretches. But to count as hyperbolic it has to be larger in size than ε₂ in both, and no such range is 0.05 eV wide. Within that stretch it comes nearest at 4.20 eV, where ε is −1.2 + 14i along a, −1.6 + 10i along b and 1.0 + 12i along c."]}, "run_times": {"this_property": ["r²SCAN single point with independent-particle optics (12 atoms, 256 k-points, 128-point k-mesh for the optics, 171 bands, k·p interpolation between the k-points): 2.1 min on 4 vCPUs (AMD EPYC)."]}}